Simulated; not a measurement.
{"property": "adsorption energy", "adsorbate": "SiMe3(OMe)", "adsorbate_name": "methoxytrimethylsilane", "adsorbate_formula": "C4H12OSi", "surface": "α-quartz SiO₂(0001) with 9.7 geminal silanols per nm²", "series": ["Adsorption of trimethylsilyl compounds, Me3SiX, on α-quartz SiO₂(0001) with 9.7 geminal silanols per nm², changing the group X", "Adsorption of SiMe3(OMe) on hydroxylated SiO₂, changing its form and face"], "definition": "The energy of the slab with one adsorbate, less those of the relaxed clean slab and the free adsorbate, so that a negative one means binding. It has no zero-point, thermal or spin–orbit term.", "method": "Plane-wave PAW DFT, with a dipole correction and Gaussian smearing of 0.01 eV, extrapolated to none. r²SCAN+rVV10 relaxed the slabs at a cutoff of 570 eV with the Γ point. rev-vdW-DF2, RPBE-D3, HSE06-D3 and ωB97M-V are self-consistent single points on those structures, at 510 eV (570 for ωB97M-V). D3 is the dftd3 library's, with zero damping for RPBE and Becke–Johnson damping for HSE06. The free adsorbate is in a box, at Γ, relaxed from a conformer that the learned potential OrbMol chose. The DFT code's cutoffs are the middle of a smooth edge, and its single points have its search for lower electronic states. The slab's runs have no spin, and that with the adsorbate was tested for a magnetic state.", "slab": "The slab was cut from the bulk crystal, with five planes of Si. Its lowest layers are held at the bulk's places, and their cut bonds are capped with OH. Its top was annealed with the learned potential PET-MAD-S 1.6, and r²SCAN+rVV10 then chose among several forms. Its cell has 35 Si, 84 O and 28 H, and one adsorbate on one side, which is 0.70 per nm².", "search": "The learned potential PET-MAD with D3 and another learned potential proposed poses from 240 starts and 48 further moves. DFT took a few steps in 10 trials, and went on to relax 5. The search was for the whole molecule, and didn't look for its reactions, whose products may lie much lower. Starts were put in contact, so a barrier may lie between the gas and a structure here.", "known_errors": "Against 14 measured energies of small molecules on hydroxylated silica, r²SCAN+rVV10 failed our check. It missed them by 0.51 eV on average (95% of their mean), mostly binding too strongly, and changes between like cases by 0.30 eV (326%). The other methods' errors in the energies were 83% in rev-vdW-DF2, 78% in RPBE-D3, 101% in HSE06-D3 and 93% in ωB97M-V. All but one of those cases set a powder against the best site of a small patch of glass, which has deep hollows and strained Si. They leave out additions across a Si–O bond, by a rule made after the first results. On quartz, the one crystal, r²SCAN+rVV10's error was 5%. None of those adsorbates had Si. In 76 adsorptions of molecules on silicon and, less often, its oxide and nitride, mostly weak ones, the mean differences from our values corrected to CCSD(T) were 8% (0.05 eV) for r²SCAN+rVV10, 10% for rev-vdW-DF2, 12% for ωB97M-V, 15% for RPBE-D3 and 17% for HSE06-D3. In 70 random cases, two searches that were at least as thorough as this one differed by over 0.05 eV in five (by up to 1.2 eV, or about 50%), and in a sixth only one of them found a minimum with the molecule whole. So a lower structure is missed in a few per cent or more. In 25 cases, 1.3 to 2 times the area moved the energy by 0.02 eV on average (1%), and 0.19 at most. In 27 cases on nine crystalline faces, a slab half as thick again moved it by 0.01 eV on average (1%) and 0.08 at most, but on rutile TiO₂(110) the thickness moved it by up to 0.3 eV (12%).", "adsorption_energy_eV": {"r²SCAN+rVV10": -0.67, "rev-vdW-DF2": -0.6, "RPBE-D3": -0.56, "HSE06-D3": -0.68, "ωB97M-V": -0.65}, "agreement": "The 5 functionals agree on the sign. They span 0.12 eV, or 18% of r²SCAN+rVV10's value.", "log10_of_the_desorption_rate_per_s": {"about": "Only an estimate, which takes the binding energy for the barrier. Its prefactor of 1e16 per second is assumed, and could be off by two or three powers of ten. Each 0.1 eV of error in the energy is about another, and r²SCAN+rVV10 mostly binds too strongly, so the true rate is probably higher, and may lie outside the range. A reaction may come first.", "150 °C": {"r²SCAN+rVV10": 8, "range_over_the_functionals": [8, 9]}, "300 °C": {"r²SCAN+rVV10": 10, "range_over_the_functionals": [10, 11]}}, "in_r²SCAN+rVV10": {"geometry": {"about": "A bond here is a distance within 0.4 Å of the sum of two covalent radii, or 0.3 Å with H.", "binding": "No atom of it is within bonding distance of the surface. It accepts 1 hydrogen bond.", "hydrogen_bonds_ang": [{"surface O–H···O": 1.6}], "height_of_its_lowest_O_over_the_outermost_O_ang": 2.27, "its_most_changed_bonds_free_and_adsorbed_ang": {"Si–O": [[1.653, 1.677]], "C–O": [[1.413, 1.425]], "Si–C": [[1.868, 1.857], [1.868, 1.86], [1.858, 1.864]]}, "largest_move_in_the_slab_but_for_H_ang": {"O": 0.28}, "shortest_distance_to_its_periodic_images_ang": 7.36}, "parts_of_the_energy_eV": {"straining_the_slab": 0.24, "straining_the_adsorbate": 0.03, "joining_the_two_in_those_shapes": -0.94}, "rVV10's_term_within_the_whole_eV": -0.31, "bader_charges_e": {"net_on_the_adsorbate's_atoms": 0.05, "at_its_closest_bonds_before_and_after": {"surface H (which had bonds to 1 O)": [0.64, 0.67], "adsorbate O (which had bonds to 1 C and 1 Si)": [-1.42, -1.41]}}, "dipole_of_the_free_adsorbate_debye": 0.98, "shift_of_the_vacuum_level_on_adsorption_eV": -0.58, "other_relaxed_structures": [{"binding": "No atom of it is within bonding distance of the surface. It accepts 1 hydrogen bond.", "energy_from_the_same_zero_eV": -0.64}], "structure": {"about": "In Å, from the slab's nearest atom, with z along the outward normal.", "cell_ang": [[12.878, 0.0, 0.0], [-6.439, 11.153, 0.0], [0.0, 0.0, 30.0]], "adsorbate": ["Si -1.69 0.61 2.20", "C -1.01 0.67 3.94", "H -1.56 1.39 4.55", "H 0.04 0.96 3.94", "H -1.09 -0.30 4.44", "C -1.45 2.23 1.33", "H -1.72 2.15 0.28", "H -2.08 3.01 1.77", "H -0.41 2.56 1.39", "C -3.47 0.05 2.24", "H -4.08 0.77 2.80", "H -3.58 -0.92 2.72", "H -3.88 -0.01 1.23", "C -0.91 -1.89 1.44", "O -0.77 -0.48 1.32", "H -0.82 -2.20 2.49", "H -0.10 -2.36 0.88", "H -1.87 -2.22 1.04"], "nearest_atoms_of_the_slab": ["H 0.00 0.00 0.00", "H 1.58 -2.83 -1.00", "O -3.44 -3.04 -0.84", "O 0.56 0.34 -0.76", "O -2.83 -0.39 -1.14", "H -3.25 -1.26 -1.03", "H 0.76 1.98 -0.93", "O -2.14 1.78 -2.33", "O -4.32 1.87 -0.87", "H -1.54 4.81 -0.82", "O 1.97 -1.94 -1.09", "H -3.95 3.58 -0.96", "O 1.11 2.89 -1.11", "H 0.26 -4.75 -0.89", "Si -3.43 0.91 -1.87", "H -5.28 1.68 -0.86", "O 1.22 -4.55 -0.85", "O -3.55 4.46 -1.11", "O -0.59 5.01 -0.82", "H -4.39 -3.25 -0.88", "Si -2.46 -3.88 -1.85", "O -1.22 -2.94 -2.30", "Si 1.29 -0.66 -1.80", "Si 0.33 4.10 -1.83", "O -1.70 -5.12 -1.14", "O -0.60 3.71 -3.10"]}}, "orbital_levels_from_the_vacuum_eV": {"about": "A thin slab's edges differ from a thick crystal's, and may be those of either face. An empty level within 1.2 eV of the vacuum is left out.", "r²SCAN+rVV10": {"clean_slab_over_the_whole_zone": {"highest_filled": -8.37, "lowest_empty": -1.91}, "free_adsorbate": {"highest_filled": -6.44}, "with_the_adsorbate_on_the_mesh": {"highest_filled": -6.81, "lowest_empty": -1.34, "shares_of_those_on_the_adsorbate": [0.97, 0.03]}}, "HSE06": {"clean_slab_over_the_whole_zone": {"highest_filled": -9.29, "lowest_empty": -1.64}, "free_adsorbate": {"highest_filled": -7.24}, "with_the_adsorbate_on_the_mesh": {"highest_filled": -7.56, "shares_of_those_on_the_adsorbate": [0.97]}}}, "runs_below": "They are those on the slab with its adsorbate, and any that ran out of memory. The references' had like inputs, and are left out with their warnings. The first steps were stopped after six on purpose, which the DFT code can call a failure.", "run_times": ["relaxations with a learned potential, and not DFT (165 atoms): 34 s on one shared H100.", "search for poses with the learned potential PET-MAD-S 1.6.0 and D3 (165 atoms): 1,872 s on 16 vCPUs (Intel Xeon).", "r²SCAN+rVV10 first steps from several poses in the DFT code, 3 runs (165 atoms): 231 to 853 s each on 8 vCPUs (AMD EPYC, Intel Xeon).", "r²SCAN+rVV10 relaxation, 5 runs (165 atoms): 122 to 307 s each on 8 vCPUs (AMD EPYC, Intel Xeon).", "r²SCAN+rVV10 single point, 2 runs (165 atoms): 105 to 180 s each on 8 vCPUs (AMD EPYC).", "rev-vdW-DF2 and RPBE single points (165 atoms): 38 s on 8 vCPUs (AMD EPYC).", "HSE06 single point (165 atoms): 298 s on 8 vCPUs (AMD EPYC).", "ωB97M-V single point (165 atoms): 1,020 s on 8 vCPUs (AMD EPYC)."]}